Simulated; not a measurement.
{"formula": "Ag2CdSiSe2S2", "space_group": "C2", "property": "point defect", "of": {"defect": "N on Se's site"}, "method": {"name": "DD-RSH-CAM supercell at one k-point, with the atoms held where r²SCAN left them after a search in PBEsol, and corrected for its size", "program": "VASP 6.6.1, with our DFT code for the band gap and the permittivities, and pydefect 0.10.1 for the correction", "known_error": "Four deep acceptors' levels were 0.4 to 1.2 eV deeper than measured."}, "notes": ["Charges from +1 to −1 were calculated, in a supercell of 48 atoms whose images lie 10.8 Å apart. There, at one mean-value k-point, away from Γ, VASP relaxed nine defect structures with PBEsol, and then, with r²SCAN, the best at each charge that the defect held. A relaxation stops, often at its first step in the second functional, once it is predicted to gain under 4 meV more in the first or 8 meV in the second, and that gain is counted. One that runs out of steps may have up to 50 meV left. The size correction (after Kumagai and Oba) uses a static permittivity of 8.7 to 10.2 by axis.", "Only the nearest neighbours are listed, so longer bonds may be left out.", "The remaining notes are on the crystal's structure and ground state.", "r²SCAN puts Cu's and Ag's filled d levels too high, so such a compound's gap is typically 0.6 to 1.1 eV too narrow, and can close."], "caution": "Some of these results are doubtful; see the notes after them.", "values": {"host_band_gap_eV": 2.15, "stable_charges": [0, -1], "transition_levels": [{"charges": "0/-1", "above_valence_band_eV": 0.51, "below_conduction_band_eV": 1.65}]}, "structure": {"cell": {"a": 13.061, "b": 5.675, "c": 5.685, "beta": 115.06}, "sites": [["Ag", "4c", 0.2498, 0, 0.2875], ["Cd", "2a", 0, 0.5184, 0], ["Si", "2b", 0, 0.0255, 0.5], ["Se", "4c", 0.1207, 0.7959, 0.8344], ["S", "4c", 0.1065, 0.2337, 0.3819]], "relaxed_in": "r²SCAN", "starting_structure": "a calculated one from the Open Quantum Materials Database"}, "ground_state": {"method": "r²SCAN", "program": "our DFT code", "energy_above_hull_meV_per_atom": 33, "magnetic_order": "none"}, "notes_on_the_results": {"notes": ["VASP then ran DD-RSH-CAM on three of the defect's structures and on the perfect cell, with the atoms held. Those are the states that were stable in r²SCAN or might become so, and the hybrid hasn't tested any other charge. The valence-band top is the perfect cell's highest level, moved by r²SCAN's step from its k-point to the true top, and the gap of 2.2 eV is DD-RSH-CAM's by our DFT code. DD-RSH-CAM's share of exact exchange falls from 100% at short range to 15% at long range, which is the inverse of the crystal's electronic permittivity, and is half way between at 0.4 Å.", "As the Fermi level rises through the gap, the defect's charge goes from 0 to −1. (0/−1) lies 0.51 eV above the valence-band top and 1.65 eV below the conduction-band bottom. No positive state was found to be stable in the gap (though the crossing (+1/0) lies only 0.26 eV inside the valence band).", "Counting from the valence-band top, the study from r²SCAN's energies, in HSE06's gap of 1.7 eV, has (0/−1) at 0.13 eV. That puts (0/−1) 1.59 eV below HSE06's conduction-band bottom. Not all of that study's levels are settled.", "At a charge of −1, it has 1 Si at 1.67 Å, 1 Cd at 2.20 Å and 2 Ag at 2.24 Å, where Se had 1 Si at 2.29 Å, 2 Ag at 2.67 Å and 1 Cd at 2.67 Å, and lies 0.4 Å off the site, and 2 Ag atoms have moved 0.7 Å towards the defect's site. At a charge of 0, with one unpaired electron and 50% of the atoms' spin on one N, it has 1 Si at 1.69 Å, 2 Ag at 2.21 Å and 1 Cd at 2.24 Å, where Se had 1 Si at 2.29 Å, 2 Ag at 2.67 Å and 1 Cd at 2.67 Å, and lies 0.4 Å off the site, and 2 Ag atoms have moved 0.8 to 0.9 Å towards the defect's site.", "At a charge of 0, DD-RSH-CAM leaves a force of 1.3 eV/Å, net of any in the perfect cell, on an atom, so that state might gain up to some tenths of an eV by relaxing.", "At a charge of +1 at least one starting structure didn't settle, or rearranged the whole cell, and is left out."]}, "run_times": {"this_property": ["Our DFT code, r²SCAN DFPT permittivity and Born charges with their ground state (8 atoms, 128 k-points, further k-points of its own for the field's response): 66 s on 16 vCPUs (AMD EPYC).", "Our DFT code, RPA@r²SCAN dielectric matrix at one q-point with its ground state (8 atoms, 4 k-points, 796 empty bands, 150 eV screening cutoff): 19 s on 16 vCPUs (AMD EPYC).", "Our DFT code, DD-RSH-CAM single point (8 atoms, 75 k-points): 98 s on 16 vCPUs (AMD EPYC).", "Our DFT code, DD-RSH-CAM's screened stand-in single point with band energies (8 atoms, 75 k-points, bands at 2 k-points): 2.8 min on 16 vCPUs (AMD EPYC).", "Our DFT code, r²SCAN single point (8 atoms, 48 k-points): 9 s on 4 vCPUs (Intel Xeon 6975P-C).", "Our DFT code, HSE06 single point with band energies (8 atoms, 75 k-points, bands at 2 k-points): 75 s on 16 vCPUs (AMD EPYC).", "Our DFT code, r²SCAN single point with band energies (8 atoms, 5×5×5 k-mesh, bands at 4 k-points): 21 s on 4 vCPUs (AMD EPYC).", "Our DFT code, r²SCAN DFPT Γ-point phonons, permittivity and Born charges with their ground state (8 atoms, 128 k-points, further k-points of its own for the field's response): 4.7 min on 16 vCPUs (Intel Xeon).", "pydefect, finite-size charge corrections, 14 runs: 2 to 3 s each on 4 vCPUs (AMD EPYC), summing to 35 s.", "Its runs, timed or not, include those on the perfect crystal, and the semilocal search for the defect's structures."]}}